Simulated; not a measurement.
{"formula": "Pb3Zr2TiO9", "space_group": "Cm", "property": "band gap", "method": {"name": "HSE06, without phonons or spin–orbit coupling, but for the values that name the coupling", "program": "dft", "known_error": "In our tests on 25 oxides of early transition metals to which it gave 2 to 4 eV, HSE06 missed the measured gap, mostly an edge of absorption, by 0.4 eV on average, and was usually too wide."}, "notes": ["The change that spin–orbit coupling makes to the gap is from HSE06 made self-consistent with it.", "Coordinates of k are in the reciprocal axes of the conventional cell."], "structure": {"cell": {"a": 5.765, "b": 17.286, "c": 4.225, "beta": 90.87}, "sites": [["Pb", "2a", 0, 0, 0], ["Pb", "4b", -0.0113, 0.3424, -0.0102], ["Zr", "4b", 0.0229, 0.166, 0.4331], ["Ti", "2a", 0.5265, 0, 0.453], ["O", "2a", 0.5393, 0, 0.8726], ["O", "4b", 0.0571, 0.1599, 0.9064], ["O", "4b", 0.2774, 0.4212, 0.3702], ["O", "4b", 0.3041, 0.2434, 0.3782], ["O", "4b", 0.299, 0.0799, 0.3712]], "relaxed_in": "r²SCAN", "starting_structure": "a calculated one from the Materials Project"}, "values": {"band_gap_eV": 3.78, "gap_type": "indirect", "valence_top_at": "zone-boundary point k = (0.5, 0.5, 0)", "conduction_bottom_at": "zone-boundary point k = (0, 0, 0.5)", "least_direct_gap_eV": 4.1, "least_direct_gap_at": "zone-boundary point k = (0.5, 0.5, 0)", "band_gap_with_spin_orbit_eV": 3.51, "least_direct_gap_with_spin_orbit_eV": 3.81}, "ground_state": {"method": "r²SCAN", "program": "dft", "energy_above_hull_meV_per_atom": 27, "band_gap_eV": 3.1, "band_gap_with_spin_orbit_eV": 2.91, "magnetic_order": "none"}, "run_times": {"this_property": ["HSE06 single point with band energies, 2 runs (15 atoms): 21 s (18 k-points, bands at 4 k-points) and 34 s (32 k-points, bands at 3 k-points) on 16 vCPUs (AMD EPYC).", "HSE06+SOC single point with band energies (15 atoms, 18 k-points, bands at 4 k-points): 3.2 min on 16 vCPUs (AMD EPYC).", "Together these used 65 vCPU-minutes."]}}